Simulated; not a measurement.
{"formula": "CuAuNb2S4", "space_group": "P-3m1", "property": "refractive index and optical absorption", "method": {"name": "r²SCAN by independent particles, moved to HSE06's gap, without excitons, local fields, phonons or spin–orbit coupling", "program": "dft", "known_error": "In our tests on 54 crystals with direct gaps over 1.2 eV, it missed the refractive index measured below the gap by 3% on average, while Abbe numbers were about a quarter too high, and absorption near the edge was often only half the measured."}, "notes": ["If p, d or f levels of Au form a band edge, spin–orbit coupling mixes them, which can brighten a weak or forbidden transition, though not one that parity forbids, and can shrink the spread between polarisations.", "The onsets share the error of HSE06's gap. In our tests on nine compounds of Cu with an early transition metal, HSE06 was usually too wide, by 0.3 eV on average, and in two such oxides of Ag it was within 0.25.", "Coordinates of k are in the reciprocal axes of the conventional cell.", "The remaining notes are on the crystal's structure and ground state.", "r²SCAN puts Cu's and Ag's filled d levels too high, so such a compound's gap is typically 0.6 to 1.1 eV too narrow, and can close.", "With spin–orbit coupling a gap in r²SCAN is usually too narrow, so it needn't be nearer the real one than the gap without."], "structure": {"cell": {"a": 3.353, "c": 15.095}, "sites": [["Cu", "1a", 0, 0, 0], ["Au", "1b", 0, 0, 0.5], ["Nb", "2d", "1/3", "2/3", 0.2445], ["S", "2c", 0, 0, 0.1418], ["S", "2c", 0, 0, 0.3463]], "relaxed_in": "r²SCAN", "starting_structure": "a calculated one from the Open Quantum Materials Database"}, "values": {"refractive_index_at_long_wavelengths": 3.72, "electronic_permittivity": 13.8, "refractive_index_at_589_nm": 4.54, "refractive_index_at_589_nm_by_polarisation": {"across c": 4.74, "along c": 4.18}, "birefringence_at_long_wavelengths": 0.409, "birefringence_at_589_nm": 0.561, "abbe_number": null, "onset_of_direct_absorption_at_1_per_μm_eV": 1.26, "onset_above_band_gap_eV": 0.89, "onset_of_direct_absorption_at_10_per_μm_eV": 1.43, "direct_absorption_at_589_nm_per_μm": 34, "efficiency_of_an_ideal_solar_cell_0.5_μm_thick_by_direct_absorption_percent": 4.0}, "ground_state": {"method": "r²SCAN", "program": "dft", "energy_above_hull_meV_per_atom": 56, "magnetic_order": "none"}, "notes_on_the_results": {"notes": ["Every transition is moved up by 0.41 eV, which makes the least direct gap 1.26 eV, as in HSE06. The band gap in HSE06 is 0.37 eV, and without phonons nothing is absorbed between the two.", "The transition across r²SCAN's least direct gap, at a point near k = (0.18, 0.18, 0), is weak: its Kane energy 2|p|²/m is 0.83 eV, as a mean over polarisations (1.2 across c and 0.04 along c). The first transition at that point whose mean Kane energy is 1 eV or more lies 2.12 eV higher.", "Some polarisation reaches 1 per μm at 1.26 eV, and at 1.49 eV all of them do, a spread of 0.23 eV. By axis, it is first reached at 1.26 eV across c and 1.49 eV along c.", "Up to 8 eV, the mean ε₂, smoothed by 0.1 eV, has peaks of 14 at 2.2 eV, 14 at 3.8 eV and 12 at 5.1 eV.", "Light of 589 nm lies above the direct gap, so the index there is the real part of a complex one, which we haven't tested and which can change fast with the wavelength. The mean index doesn't rise from 656 nm to 486, where it is 4.12 and 3.23, so it has no Abbe number.", "Sunlight (AM1.5G) offers 67.3 mA/cm² above the band gap of 0.37 eV, of which a film 500 nm thick on a mirror, with no reflection at its front, absorbs 36.8 by direct transitions. With only the radiative loss of a perfect absorber with that gap, a film's efficiency would be 4.0%. With so indirect a gap a real film also absorbs with a phonon's help, as silicon does, and could be far more efficient.", "Spin–orbit coupling, which is left out, narrows the band gap by 0.07 eV, but hardly changes the least direct one."]}, "run_times": {"this_property": ["HSE06 single point with band energies (8 atoms, 144 k-points, bands at 2 k-points): 24 s on 16 vCPUs (AMD EPYC).", "HSE06 single point (8 atoms, 144 k-points): 14 s on 16 vCPUs (AMD EPYC).", "r²SCAN single point with independent-particle optics (8 atoms, 324 k-points, 84 bands, k·p interpolation between the k-points): 42 s on 4 vCPUs (AMD EPYC).", "r²SCAN single point with independent-particle optics (8 atoms, 324 k-points, 1 k-point for the optics, 22 empty bands): 16 s on 4 vCPUs (AMD EPYC).", "Together these used 14 vCPU-minutes."]}}